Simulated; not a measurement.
{"formula": "LaPdSb2", "space_group": "P4/nmm", "property": "Raman spectrum", "method": {"name": "harmonic modes at Γ, from force constants by displacements in r²SCAN+rVV10", "program": "The DFT code, with our own scripts for the modes and their symmetries", "known_error": "In our tests on 8 metals, half of 23 measured Raman lines were met within 2.1%, but three were 13 to 15% off."}, "notes": ["Only a few kinds of bond are examined in naming a mode's motion, so it may also stretch others.", "The lines' areas aren't calculated.", "The k-points can move a metal's low modes far: in our tests a denser mesh raised one by half in one metal, and made a large imaginary one real in another.", "Wavevectors q are in the reciprocal axes of the conventional cell.", "The values leave out spin–orbit coupling."], "caution": "Some of these results are doubtful; see the notes after them.", "values": {"lines_allowed_by_symmetry": 8, "strongest_line_cm-1": null, "strongest_line_percent_of_area": null, "strongest_line_efficiency_1e-9_per_cm_per_sr": null, "total_efficiency_1e-9_per_cm_per_sr": null, "lines": [{"frequency_cm-1": 28, "symmetry": "Eg", "kinetic_energy_and_motion": "Pd 49%, Sb 43%"}, {"frequency_cm-1": 68, "symmetry": "Eg", "kinetic_energy_and_motion": "Sb 60%, La 29%"}, {"frequency_cm-1": 98, "symmetry": "Eg", "kinetic_energy_and_motion": "La 58%, Sb 38%"}, {"frequency_cm-1": 108, "symmetry": "A1g", "kinetic_energy_and_motion": "La 94%"}, {"frequency_cm-1": 108, "symmetry": "B1g", "kinetic_energy_and_motion": "Pd 98%; stretches Pd–Sb"}, {"frequency_cm-1": 112, "symmetry": "B1g", "kinetic_energy_and_motion": "Sb 98%"}, {"frequency_cm-1": 126, "symmetry": "A1g", "kinetic_energy_and_motion": "Sb 94%; stretches Pd–Sb"}, {"frequency_cm-1": 172, "symmetry": "Eg", "kinetic_energy_and_motion": "Sb 59%, Pd 36%; stretches Pd–Sb"}], "optical_modes_by_where_symmetry_allows_them": {"Raman": "2A1g + 2B1g + 4Eg", "infrared": "3A2u + 3Eu"}}, "structure": {"origin_choice": 2, "cell": {"a": 4.502, "c": 10.105}, "sites": [["La", "2c", 0.25, 0.25, 0.2492], ["Pd", "2a", 0.75, 0.25, 0], ["Sb", "2b", 0.75, 0.25, 0.5], ["Sb", "2c", 0.25, 0.25, 0.8557]], "relaxed_in": "r²SCAN+rVV10", "starting_structure": "a calculated one from the Materials Project"}, "ground_state": {"method": "r²SCAN+rVV10", "program": "dft", "energy_above_hull_meV_per_atom": 10, "magnetic_order": "none"}, "notes_on_the_results": {"notes": ["In r²SCAN+rVV10 the crystal has no gap, so any laser would be in resonance.", "Its harmonic spectrum, by frozen waves, leaves it unsettled whether any mode is imaginary. The lowest came out at 2i cm⁻¹ at q = (1/4, 1/4, 0)."]}, "run_times": {"this_property": ["r²SCAN+rVV10 finite-difference Γ-point phonons with their ground state (8 atoms, 432 k-points): 4.1 min on 16 vCPUs (AMD EPYC)."]}}